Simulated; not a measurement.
{"formula": "CaAg2(CO3)2", "space_group": "R-3", "property": "point defect", "of": {"defect": "O vacancy"}, "method": {"name": "r²SCAN supercell at one k-point, searched from several starting structures in PBEsol, corrected for its size, and set against HSE06's band edges", "program": "VASP 6.6.1, with our DFT code for the band edges and the permittivity, and pydefect 0.10.1 for the correction", "known_error": "Seven anion vacancies' levels were 0.6 eV from measured ones on average; formation energies were 0.5 eV off for Schottky and Frenkel pairs, nearly all in halides, and a like calculation of neutral oxygen vacancies was 0.8 eV off."}, "notes": ["Charges from +2 to 0 were calculated, in a supercell of 66 atoms whose images lie 9.9 Å apart. There, at one mean-value k-point, away from Γ, VASP relaxed four defect structures with PBEsol, and then, with r²SCAN, the best at each charge that the defect held. A relaxation stops, often at its first step in the second functional, once it is predicted to gain under 4 meV more in the first or 8 meV in the second, and that gain is counted. One that runs out of steps may have up to 50 meV left. The size correction (after Kumagai and Oba) uses a static permittivity of 9.0 to 10.1 by axis.", "Only the nearest neighbours are listed, so longer bonds may be left out.", "The remaining notes are on the crystal's structure and ground state.", "r²SCAN puts Cu's and Ag's filled d levels too high, so such a compound's gap is typically 0.8 to 1.5 eV too narrow, and can close."], "caution": "Some of these results are doubtful; see the notes after them.", "structure": {"cell": {"a": 5.183, "c": 17.741}, "sites": [["Ag", "6c", 0, 0, 0.199], ["Ca", "3a", 0, 0, 0], ["C", "6c", 0, 0, 0.4143], ["O", "18f", 0.0547, 0.271, 0.5855]], "relaxed_in": "r²SCAN", "starting_structure": "a calculated one, made by putting other elements into a structure from the Materials Project or the Crystallography Open Database and relaxing it with the learned potential PET-OMat"}, "values": {"stable_charges": null, "transition_levels": null, "formation_energy_with_fermi_level_at_valence_band_top_eV": null, "formation_energy_with_fermi_level_in_mid_gap_eV": null}, "ground_state": {"method": "r²SCAN", "program": "our DFT code", "energy_above_hull_meV_per_atom": 27, "magnetic_order": "none"}, "notes_on_the_results": {"notes": ["The band edges are HSE06's, by our DFT code, 3.3 eV apart. Aligned by the mean electrostatic potential, HSE06's valence-band top lies 0.89 eV below r²SCAN's, and its conduction-band bottom 0.45 eV above r²SCAN's, whose gap is 1.95 eV with the supercell's settings. Unless it is said below, a deep level stays put while those edges move, so its depth changes by that edge's shift.", "The defect's levels aren't settled, since at a charge of +2 the whole cell rearranged. Started from the same rearrangement, the perfect supercell gains nothing that matters in PBEsol, so the rearrangement is the defect's own, and reaches too far for this cell.", "The study goes on without counting those runs of the defect, so none of the numbers below is settled. That leaves no calculated state at a charge of +2, though one there may be stable. It may lie far lower, so any formation energy below may be far too high, and any charge beyond those that were calculated is a guess. As the Fermi level rises through the gap, the defect's charge goes from +1 to 0. (+1/0) lies 1.27 eV above the valence-band top and 2.03 eV below the conduction-band bottom.", "At a charge of +1, with one unpaired electron and 72% of the atoms' spin on one Ag, one C and two O, one O atom nearby moves 1.3 Å, to lie between two empty sites, and then has 1 C at 1.25 Å. At a charge of 0, one Ag atom nearby moves 1.0 Å towards the site, and then has 1 C at 2.10 Å, 1 O at 2.22 Å and 1 Ag at 2.80 Å.", "Formation energy, not settled: 2.68 eV with the Fermi level in mid-gap (1.42 eV at the valence-band top and 2.68 eV at the conduction-band bottom), with a chemical potential, counted from the element at 0 K, of −1.00 eV for O, in equilibrium with elemental Ag, solid Ag₂CO₃ from the Materials Project and solid CO₂ from the Materials Project. By these energies the crystal can't form from O₂ at 1000 K and 1 bar (−1.10 eV for O), so, of the growths that its competing phases allow, the one that needs the least of that gas is taken, whether or not it is the best. These energies put the crystal 27 meV per atom above its competing phases of other formulas, which is within the functional's error, so it is taken as level with them, which narrows the chemical potentials' range or fixes them.", "At a charge of +1 the defect can capture an electron from the conduction-band bottom, which frees 2.03 eV. Its luminescence isn't settled, since its levels aren't, so these numbers are only for information. The atoms then move, by 7.3 amu^½ Å in mass-weighted distance, and give 0.97 eV to phonons, so the emission peaks at 1.06 eV. Of that relaxation, 0.39 eV is the correction for the cell's size, mostly for the ions' polarisation beyond it. The motion and its forces are only those within the cell. By the forces that set off that motion, the phonons' mean energy is 65 meV, and so the Huang–Rhys factor is 15. That makes the band 0.59 eV wide at half its height in the cold, and 0.64 eV at 300 K. The two states' parabolas cross 0.29 eV up, which is the classical barrier to capture without light. Any error in HSE06's gap passes into these energies.", "At a charge of +2 at least one starting structure didn't settle, or rearranged the whole cell, and is left out. No run was made at a negative charge, since the search stops where PBEsol shows no level of the defect's own for more electrons, so such a state isn't ruled out.", "These further numbers aren't settled. A state at a charge of +2 isn't counted, since the whole cell rearranged. If it is counted, then by r²SCAN's own states, at +2, +1 and 0, (+2/0) lies 1.43 eV above the valence-band top."]}, "run_times": {"this_property": ["Our DFT code, r²SCAN single point (11 atoms, 81 k-points): 6 s on 4 vCPUs (Intel Xeon 6975P-C).", "Our DFT code, HSE06 single point with band energies (11 atoms, 81 k-points, bands at 2 k-points): 7.3 min on 16 vCPUs (AMD EPYC).", "Our DFT code, r²SCAN single point with band energies (11 atoms, 196 k-points, bands at 4 k-points): 5 s on 4 vCPUs (AMD EPYC).", "Our DFT code, r²SCAN DFPT Γ-point phonons, permittivity and Born charges with their ground state (11 atoms, 128 k-points, further k-points of its own for the field's response): 5 s on one H100 GPU.", "pydefect, finite-size charge corrections, 6 runs: 2 to 3 s each on 4 vCPUs, summing to 17 s.", "Its runs, timed or not, include those on the perfect crystal, and any on an element, but not those behind its hull of competing phases."]}}